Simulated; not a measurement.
{"formula": "K2CuNbS4", "space_group": "Fddd", "property": "the gap in a hybrid made for molecules, with unscreened exchange at long range", "method": {"name": "a long-range corrected hybrid, starting from the crystal as relaxed in r²SCAN+rVV10", "program": "dft", "settings": {"hybrid": "LC-wPBE"}, "run_in": "LC-ωPBE", "as_run": ["The DFT code calculated the crystal as relaxed in r²SCAN+rVV10, with no atom moved, in LC-ωPBE, which has no exact exchange at short range and 100% at long range, on PBE."], "in_general": "CAM-B3LYP (Yanai et al., 2004) and LC-ωPBE (Vydrov and Scuseria, 2006) lack a crystal's screening. Spin–orbit coupling and zero-point motion are left out. Allowing for those, in our tests CAM-B3LYP's gaps were 1 to 3 eV too wide in semiconductors and main-group oxides, and LC-ωPBE's 4 to 5, reaching 5 and 7 with partly filled d shells. CAM-B3LYP was within about 1 eV in alkali halides and alkaline-earth fluorides. The DFT code gives the levels and the moments. Our own scripts find the band edges, taking levels between the k-mesh's points from a like hybrid of shorter range."}, "notes": ["The DFT code calculated the crystal as relaxed in r²SCAN+rVV10, with no atom moved, in LC-ωPBE, which has no exact exchange at short range and 100% at long range, on PBE."], "structure": {"origin_choice": 2, "cell": {"a": 5.525, "b": 12.969, "c": 22.868}, "sites": [["K", "16g", 0.125, 0.125, 0.446], ["Cu", "8a", 0.125, 0.125, 0.125], ["Nb", "8b", 0.125, 0.125, 0.625], ["S", "32h", 0.1196, 0.2732, 0.9313]], "relaxed_in": "r²SCAN+rVV10", "starting_structure": "a measured one from the Crystallography Open Database"}, "values": {"band_gap_by_LC-ωPBE_in_eV": 7.85}, "notes_on_the_results": {"notes": ["Band gap (LC-ωPBE): 7.85 eV, indirect, from a point near k = (0.47, 0, 0) to the zone-boundary point k = (0, 0, 1). The least direct gap is 8.03 eV, at a point near k = (0.47, 0, 0). r²SCAN+rVV10's own gap is 2.20 eV, and its least direct gap is 2.41 eV. Here k is in the reciprocal axes of the conventional cell."]}, "run_times": {"this_calculation": ["LC-ωPBE single point (16 atoms, 30 k-points): 71 s on 16 vCPUs (AMD EPYC).", "The DFT code, double-range-separated hybrid single point with band energies (16 atoms, 30 k-points, bands at 5 k-points): 3.5 min on 16 vCPUs (Intel Xeon).", "Together these used 75 vCPU-minutes."]}}